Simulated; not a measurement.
{"formula": "InAlAs2", "space_group": "I-42d", "property": "piezoelectric response", "method": {"name": "r²SCAN+rVV10, from the Berry phases and stresses of strained cells, the Born charges and the vibrations at Γ, at 0 K, with the response to a field in r²SCAN", "program": "dft", "known_error": "In our tests of r²SCAN on three crystals like wurtzite, d₃₃ was 2 to 20% from the measured one, and a soft crystal's coefficients, or those whose electrons' and atoms' parts largely cancel, can be much further off."}, "notes": ["The coefficients are the independent ones of one domain, in Voigt's notation, with x along a and y in the plane of a and b. e is for a held strain, and d for a free crystal.", "The remaining notes are on the crystal's structure and ground state.", "The gap in r²SCAN+rVV10 is typically 20 to 30% too narrow, by our tests."], "caution": "Some of these results are doubtful; see the notes after them.", "structure": {"cell": {"a": 5.871, "c": 11.693}, "sites": [["In", "4a", 0, 0, 0], ["Al", "4b", 0, 0, 0.5], ["As", "8d", 0.2761, 0.25, 0.125]], "relaxed_in": "r²SCAN+rVV10", "starting_structure": "a calculated one from the Alexandria database"}, "values": {"largest_longitudinal_e_C_per_m2": 0.03, "largest_longitudinal_d_pC_per_N": 0.3, "largest_shear_d_pC_per_N": 0.9, "size_of_hydrostatic_d_pC_per_N": 0.0, "largest_longitudinal_g_mV_m_per_N": 2.7, "largest_thickness_coupling_k2_percent": 0.0, "largest_shear_thickness_coupling_k2_percent": 0.0, "largest_clamped_film_e31f_C_per_m2": 0.04, "largest_harvesting_figure_GPa": 0.0, "e_C_per_m2": {"e14": -0.02, "e36": -0.04}, "d_pC_per_N": {"d14": -0.3, "d36": -0.9}, "elastic_constants_GPa": {"C11": 101, "C12": 52.8, "C13": 53.1, "C33": 100, "C44": 47.8, "C66": 47.6}}, "ground_state": {"method": "r²SCAN+rVV10", "program": "dft", "energy_above_hull_meV_per_atom": 0, "magnetic_order": "none"}, "notes_on_the_results": {"notes": ["The longitudinal e is largest in size along (x, y, z) = (0.58, 0.58, 0.58), at −0.03 C/m². Of that, −0.85 comes from the electrons with the atoms held, and +0.82 from the atoms' shifts.", "A plate's most nearly longitudinal thickness vibration has a coupling k² of under 0.1%, however the plate is cut. A shear thickness vibration's k² is under 0.1% in any cut.", "In a film that its substrate holds in the plane, the transverse coefficient e₃₁,f, which is the charge on its faces for a stretch in the plane, is up to 0.04 C/m² in size, with the film's normal along c. The harvesting figure e₃₁,f²/ε is under 0.1 GPa.", "In size, the largest longitudinal d is 0.3 pC/N, along (x, y, z) = (0.58, 0.58, 0.58). The largest voltage coefficient g of a plate with electrodes on its faces, which is d over the free crystal's permittivity, both along its normal, is 2.7 mV m/N, along (x, y, z) = (0.58, 0.58, 0.58). The largest shear coefficient of any cut is 0.9 pC/N in size, with the field along c, and the shear in the plane normal to the field. The crystal isn't polar, so an equal pressure on all sides gives no polarisation.", "No total e here reaches 0.1 C/m², and two programs' values can differ by 0.02 C/m², so e and the figures that follow from it are rough.", "The remaining notes are on the crystal's structure and ground state.", "An estimate puts this formula's other structure higher. It rests on a stored DFT result in the DFT code's r²SCAN, shifted by a fit to the scale of the DFT code's r²SCAN+rVV10. Only the shift depends on a structure that a learned potential relaxed."]}, "run_times": {"this_property": ["r²SCAN+rVV10 finite-difference Γ-point phonons with their ground state (8 atoms, 147 k-points): 80 s on 16 vCPUs (AMD EPYC).", "r²SCAN DFPT permittivity and Born charges with their ground state (8 atoms, 147 k-points, 1,120-point k-mesh for the field's response in a reduced basis): 9.2 min on 16 vCPUs (AMD EPYC).", "r²SCAN+rVV10 single point with Berry-phase polarisation, 5 runs (8 atoms, 6×6×6 k-mesh): 40 to 63 s each on 4 vCPUs (AMD EPYC), summing to 4.3 min.", "Together these used 3.1 vCPU-hours."]}}